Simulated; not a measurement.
{"material": "amorphous As₄₉Te₃₀Se₂₁", "nominal_atomic_percent": {"As": 49.0, "Se": 21.0, "Te": 30.0}, "how_its_cells_were_made": "A learned potential (a NEP) cooled 6 melts of about 100 atoms (starting temperature 1200 K) at 0.7 K/ps, under 0.3 GPa, and another, PET-MAD, annealed them. VASP, in r²SCAN+rVV10 without spin, then relaxed each glass's atoms and volume at 0 K. The melts were cooled under a load, which was chosen to bring six trial glasses near their measured densities. So fast a quench leaves more disorder than a real glass has, and the composition may really crystallise or unmix.", "cell": "Number 4 of 6. One cell's values scatter about the glass's.", "atoms_in_the_cell": {"As": 50, "Se": 21, "Te": 30}, "structure": {"method": "A learned potential's quench, last relaxed in r²SCAN+rVV10 by our DFT code.", "cubic_cell_side_angstrom": 14.457, "positions_angstrom": {"As": [[0.77, 9.76, 9.37], [7.31, 5.59, 9.24], [12.1, 7.15, 5.32], [11.29, 9.41, 4.78], [0.93, 7.75, 3.91], [7.29, 9.54, 9.42], [11.65, 1.89, 5.55], [5.92, 0.03, 0.54], [9.61, 4.68, 12.73], [9.01, 8.64, 4.26], [6.16, 9.82, 11.67], [14.41, 4.45, 11.74], [8.84, 2.72, 14.04], [7.98, 10.89, 4.25], [9.2, 4.38, 6.29], [3.25, 4.79, 6.09], [13.43, 6.64, 11.0], [0.45, 10.28, 11.79], [12.33, 4.0, 0.81], [0.61, 13.4, 13.56], [13.58, 3.57, 4.18], [6.65, 3.78, 0.13], [7.21, 11.47, 1.96], [9.06, 13.16, 5.94], [3.4, 3.45, 12.97], [2.77, 13.67, 6.12], [14.27, 1.54, 11.39], [12.03, 1.57, 12.6], [8.34, 8.51, 6.65], [9.06, 13.84, 12.51], [4.58, 2.06, 9.97], [12.57, 11.14, 12.05], [7.25, 5.96, 6.76], [5.66, 4.18, 12.26], [3.68, 13.67, 1.16], [7.29, 13.91, 2.53], [1.07, 3.24, 2.72], [2.34, 7.92, 1.81], [12.94, 14.23, 5.05], [4.15, 12.12, 3.1], [12.96, 5.48, 2.73], [3.23, 12.87, 9.59], [1.54, 0.88, 3.28], [3.92, 9.58, 10.65], [14.24, 9.99, 3.45], [9.58, 11.51, 1.13], [9.89, 11.25, 7.39], [5.86, 6.69, 12.22], [2.35, 4.89, 11.16], [5.39, 8.99, 0.37]], "Se": [[13.66, 0.3, 2.78], [0.03, 4.68, 6.16], [5.34, 2.24, 1.4], [4.02, 7.3, 13.66], [11.23, 3.56, 11.39], [10.78, 5.71, 0.11], [10.82, 5.89, 3.69], [12.14, 9.28, 2.52], [3.65, 1.25, 12.06], [2.0, 12.32, 4.28], [0.57, 1.18, 14.21], [4.53, 8.55, 2.58], [4.36, 10.9, 8.65], [0.14, 13.6, 11.14], [1.52, 1.25, 5.64], [1.39, 13.08, 8.0], [4.81, 0.05, 8.66], [7.85, 1.52, 12.25], [8.8, 11.43, 9.55], [12.98, 12.26, 14.17], [11.0, 14.34, 11.22]], "Te": [[10.63, 6.95, 7.47], [8.77, 3.4, 8.7], [7.75, 7.69, 0.58], [9.08, 10.38, 13.29], [10.22, 0.57, 7.4], [3.49, 12.13, 13.45], [5.46, 13.96, 4.44], [12.15, 12.4, 8.1], [0.19, 4.94, 14.28], [3.08, 4.71, 3.42], [8.84, 7.52, 10.28], [0.66, 7.13, 9.05], [2.25, 8.87, 5.86], [10.94, 12.8, 4.12], [9.82, 14.09, 0.56], [10.21, 2.14, 3.38], [2.32, 3.22, 9.17], [7.78, 2.71, 4.71], [11.54, 9.0, 13.24], [6.84, 5.54, 2.05], [0.15, 7.98, 12.99], [5.91, 12.39, 12.09], [5.51, 3.69, 6.71], [6.05, 10.05, 5.75], [12.87, 9.65, 8.29], [13.22, 1.5, 8.86], [12.9, 4.17, 8.14], [4.75, 7.15, 9.8], [4.44, 7.2, 6.03], [1.17, 10.24, 1.23]]}}, "density": {"method": "The volume that VASP's r²SCAN+rVV10 gave after the learned potential's quench.", "known_error": "It was about 4% under the measured density in 32 chalcogenide glasses and films.", "g_per_cm3": 5.07}, "thermal_conductivity": {"method": "Calculated by the harmonic theory of Allen and Feldman, in r²SCAN+rVV10 without spin, by our plane-wave PAW DFT code. That relaxed the cell's atoms again at its volume, to 0.003 eV/Å, and found its force constants by perturbation theory, at 300 eV and Γ. They were interpolated to 4×4×4 wavevectors. The long-ranged forces of the Born charges are left out in this cell, where the filled and empty levels at that k-point, which may be a defect's, lie within 0.5 eV, and the levels there are smeared by 0.05 eV. A mode's diffusivity sums its couplings to the others by the heat flux, and we gave that sum's delta function a Gaussian's standard deviation of 0.34 meV, which is four spacings of the lower half of the modes. The modes have Bose–Einstein statistics, and the structure is frozen at every temperature. Anharmonicity, the long free paths of sound waves, any electrons' heat and a film's interfaces are left out.", "known_error": "It usually reads low, and it failed its check on changes. For about 35 chalcogenide glasses and films at room temperature, it gave a median of about 0.75 of the measured value, and 0.6 to 1.15 for eight in ten. Most bulk selenides read about 0.7, as did Ge₂Sb₂Te₅, the best-measured film, while one laboratory's films and two Te-rich glasses mostly read high. It followed the changes among bulk Ge–Ga–Se glasses, but among like tellurides it did worse than assuming none. Other temperatures are unchecked, and many such glasses soften or crystallise below 600 K.", "at_300_k_w_per_m_k": 0.149, "along_x_y_and_z_at_300_k_w_per_m_k": [0.151, 0.165, 0.132], "by_temperature_w_per_m_k": {"100 K": 0.138, "150 K": 0.145, "200 K": 0.147, "250 K": 0.149, "300 K": 0.149, "400 K": 0.15, "500 K": 0.15, "600 K": 0.151}}, "run_times": ["r²SCAN+rVV10 relaxation, perturbation theory and Allen–Feldman sums in our DFT code (101 atoms): 1,222 s on 16 vCPUs (AMD EPYC)."]}